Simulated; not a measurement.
{"formula": "ScFeRhIr", "space_group": "F-43m", "property": "Bader charges", "method": {"name": "r²SCAN, with Bader's analysis of the density", "program": "our DFT code", "known_error": "In our tests on over 100 crystals, our DFT code's and VASP's mean charges of an element differed by 0.01 e in the median, and by about 0.3 e at most, in perchlorates, where our DFT code's match a calculation with all the electrons."}, "notes": ["A Bader charge is not an oxidation state: in a salt it's usually smaller, and in an alloy it also counts how the atoms share the space.", "Our own script averages the atoms' charges, and gives any maximum of the density on a bond between two like atoms of a non-metal or metalloid to those atoms.", "Electrons between the atoms, as in an electride, count as an atom's unless the density has a maximum there.", "The values leave out spin–orbit coupling.", "The remaining notes are on the crystal's structure and ground state.", "r²SCAN puts the magnetic metals Cr, Fe and Co too low in energy beside many of their compounds, so one that has been made can seem unstable, most of all where that element is among its competing phases.", "The magnetic orders were compared without spin–orbit coupling, which is strong on Rh, and can change which is lowest.", "r²SCAN can give a metal moments that are too large, or that the real one lacks, and can choose the wrong order."], "values": {"mean_charges_e": {"Sc": 1.6, "Fe": 0.66, "Rh": -0.84, "Ir": -1.43}, "mean_basin_volumes_Å3": {"Sc": 9.1, "Fe": 11.1, "Rh": 18.2, "Ir": 21.5}}, "structure": {"cell": {"a": 6.21}, "sites": [["Sc", "4a", 0, 0, 0], ["Fe", "4b", 0.5, 0.5, 0.5], ["Rh", "4c", 0.25, 0.25, 0.25], ["Ir", "4d", 0.75, 0.75, 0.75]], "relaxed_in": "r²SCAN", "starting_structure": "a calculated one from the Alexandria database"}, "ground_state": {"method": "r²SCAN", "program": "our DFT code", "energy_above_hull_meV_per_atom": 76, "magnetic_order": "ferromagnetic"}, "run_times": {"this_property": ["Our DFT code, r²SCAN single point with Bader charges (4 atoms, 15×15×15 k-mesh, spin-polarised): 55 s on 4 vCPUs (Intel Xeon)."]}}